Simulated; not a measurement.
{"formula": "TaMnRuGe", "space_group": "F-43m", "property": "magnetic ground state among collinear orders", "method": {"name": "r²SCAN", "program": "dft", "known_error": "On insulators without a U in our tests, it told rightly whether a magnet has a net moment or is an antiferromagnet in 124 of 135, missed measured ordered moments by 0.4 μB on average, and gave an order to 9 of 22 that really have none. Its competing phases and elements may have used one too. Put on one zero, their energies agreed within 0.13 meV per atom in nine of ten, but about one magnetic run in fifty ended in another state."}, "notes": ["The values leave out spin–orbit coupling.", "In an intermetallic compound, boride, carbide or silicide of a transition metal, the gap in r²SCAN can be too wide as well as too narrow."], "structure": {"cell": {"a": 6.038}, "sites": [["Ta", "4a", 0, 0, 0], ["Mn", "4c", 0.25, 0.25, 0.25], ["Ru", "4d", 0.75, 0.75, 0.75], ["Ge", "4b", 0.5, 0.5, 0.5]], "relaxed_in": "r²SCAN", "starting_structure": "a calculated one from the Open Quantum Materials Database"}, "values": {"magnetic_order": "none", "kind_of_order_is_decided_in_this_method": true, "net_moment_μB_per_formula_unit": 0.0}, "ground_state": {"method": "r²SCAN", "program": "dft", "energy_above_hull_meV_per_atom": 96}, "notes_on_the_results": {"notes": ["This is the lowest state found from five collinear starts. With the two compared states relaxed and with the full k-points, the best magnetic state is antiferromagnetic, with moments of up to 3.0 μB, and lies 279 meV per Mn higher."]}}